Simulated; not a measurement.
{"step": "HN(CH3)2* → N(CH3)2* + H*", "face": "hexagonal MoSi₂(10-11)", "about": "Part of a network of reactions for the thermal atomic layer deposition of MoSi2 on itself. The slab was cut from the crystal at rev-vdW-DF2's lattice (a = 4.612, c = 6.600 Å), and is 6.8 Å thick, with its lowest 45% of atoms held and Si outermost. In rev-vdW-DF2 it had the lowest surface energy, by only 0.7%, of 24 endings of 6 low-index faces that aren't polar, each in its smallest cell, at chemical potentials midway between those of the film's equilibria with its two neighbouring solids. In rev-vdW-DF2's tests of this slab with Cl, CO and an adatom, a finer k-mesh than the energies' moved an energy of adsorption by up to 0.02 eV (1.5%), a wider cell (where the site was the same) by 0.02 eV (1.3%), and more held layers by 0.03 eV (2.0%), where the percentages are of those energies' mean size. The solid MoSi2 of a cycle's reactions is the usual form, against which this one's static energy is +0.028 eV an atom in rev-vdW-DF2. The film is taken to be this form of the crystal, though it may grow in another, or be amorphous.", "method": "Plane-wave PAW DFT in our DFT code. rev-vdW-DF2 made the structures and vibrations, from starts that learned potentials proposed, and r²SCAN+rVV10, optB88-vdW and RPBE are single points on those structures. optB88-vdW is close kin to rev-vdW-DF2, so their agreement shows little, and RPBE has no dispersion, so it binds large fragments too weakly. A star marks what is adsorbed. Each fragment is alone in its cell on a clean face, where a film that grows is crowded and rough. Energies are electronic, with no zero-point energy unless they say so. The slab is Mo18Si42, with its lowest 27 atoms held, in a cell of 1.07 nm² by 22.5 Å, with a dipole correction. Its k-mesh is 2×2 shifted for structures and 3×3 for energies, which are extrapolated from a Gaussian smearing of 0.2 eV. Each energy had a search for lower electronic states. rev-vdW-DF2's also tested for a magnet, and the other methods have spin only where it found one. Wavenumbers are with the slab held still, so by the reduced mass the stretch of a bond to one of its atoms is too low, by up to about half where that atom is much the lighter. Reactants and products are each at their lowest found, and apart, from runs that aren't among those timed here. Free molecules and solids were relaxed in rev-vdW-DF2 too, in cells and meshes of their own, and each method has one cutoff for them and the slab. Atoms count as bonded within 1.22 times the sum of their covalent radii plus 0.1 Å, and hollows of different stacking aren't told apart.", "search": "The learned potential PET-MAD began 18 scans and 40 guesses with the bonds half made, and refined the lowest, which it also tried at 24 other places. Another learned potential climbed from 32 copies of the lowest tops. DFT tried 4 of the lowest paths, and a lower one may exist. Moves between sites and conformers are taken to be faster than the step. One calculator jumped between all these structures, which is the likely cause of any warning on its trajectory's energy.", "known_errors": ["Against 15 barriers of small molecules on Ru, Rh, Ir and NiAl, derived from measurements (three are those of functionals that match molecular beams, one of them RPBE), the mean absolute error was 0.41 eV (46% of the mean size) in rev-vdW-DF2, 0.50 (55%) in r²SCAN+rVV10, 0.35 (39%) in optB88-vdW and 0.16 (18%) in RPBE. On average rev-vdW-DF2 put the 7 from the gas 0.56 eV (77%) too low, the 5 splittings on the surface 0.29 eV (31%) too low and the 3 recombinations 0.28 eV (22%) too high. In rev-vdW-DF2, 29 differences between them of over 0.2 eV (0.87 on average) were 58% off, and 86% had the right sign. So rev-vdW-DF2 missed our pass mark (0.2 eV and 25%, with differences under 50% off and 85% right in sign). RPBE met it. Trends between faces are barely tested. No measured case had a halogen, a precursor or a large ligand, or was on Mo or a silicide.", "A random 162 steps were searched again on PET-MAD alone, about three times as hard and from another seed. In rev-vdW-DF2 its top was over 0.1 eV lower (about 14% of a typical barrier) in 24, and that much higher in 11. Only 10 of the lower ones were converged saddles that lead to the products, and those were at most 0.5 eV lower.", "As a test of the program alone, VASP made r²SCAN+rVV10 single points on the same structures for 1099 steps of smaller fragments without spin. Its barriers differed from our DFT code's by a mean 0.004 eV (0.6% of their mean size), and by at most 0.03."], "outcome": "The top is a saddle that was converged on DFT's forces, with a negative curvature along its mode. DFT relaxations from its two sides gave the structures before and after it. Those could stop at 0.05 eV/Å, so either may be a shelf and no true minimum.", "top_above_the_reactants_eV": {"rev-vdW-DF2": 0.91, "r²SCAN+rVV10": 0.96, "optB88-vdW": 0.9, "RPBE": 0.85, "range": "0.11 eV, 12% of their mean size (0.06 eV without RPBE)"}, "top_above_the_free_molecule_eV": {"rev-vdW-DF2": -0.37, "r²SCAN+rVV10": -0.44, "optB88-vdW": -0.38, "RPBE": 0.43, "range": "0.87 eV, 215% of their mean size (0.07 eV without RPBE)", "signs": "differ, but only by RPBE's"}, "reaction_energy_eV": {"rev-vdW-DF2": -0.26, "r²SCAN+rVV10": -0.35, "optB88-vdW": -0.25, "RPBE": -0.13, "range": "0.22 eV, 89% of their mean size (0.10 eV without RPBE)", "signs": "agree"}, "rates": {"about": "By transition-state theory, at kT/h over the highest in free energy of the top and the two sides, with no tunnelling, diffusion or count of equivalent paths. Where two fragments meet, a constant is per site, and is to be multiplied by both coverages. The adsorbate's atoms vibrate harmonically on a rigid slab, with imaginary modes and those under 50 cm⁻¹ raised to that, which understates the entropy of what is loosely bound.", "°C": [200, 300, 400], "forward": {"rev-vdW-DF2_zero_point_change_to_the_top_eV": -0.21, "rev-vdW-DF2_prefactor_over_the_top_at_300_°C_per_s": "1.0e+13", "log10_rate_constant_per_s": {"rev-vdW-DF2": [5.6, 6.9, 7.9], "r²SCAN+rVV10": [5.0, 6.5, 7.5], "optB88-vdW": [5.6, 7.0, 7.9], "RPBE": [6.1, 7.4, 8.3], "range": [1.1, 0.9, 0.8], "range_without_RPBE": [0.6, 0.5, 0.4]}}, "backward": {"rev-vdW-DF2_zero_point_change_to_the_top_eV": -0.06, "rev-vdW-DF2_prefactor_over_the_top_at_300_°C_per_s": "3.3e+13", "log10_rate_constant_per_s": {"rev-vdW-DF2": [1.7, 3.8, 5.3], "r²SCAN+rVV10": [0.1, 2.5, 4.2], "optB88-vdW": [1.8, 3.9, 5.4], "RPBE": [3.6, 5.4, 6.6], "range": [3.5, 2.9, 2.4], "range_without_RPBE": [1.7, 1.4, 1.2]}}, "from_the_gas": {"about": "Of an ideal gas that is trapped at every collision, and then either leaves or takes this step, on 15 sites a nm².", "collisions_per_site_and_s_at_10_Pa": [12000.0, 11000.0, 10000.0], "log10_chance_per_collision": {"rev-vdW-DF2": [-0.1, -0.2, -0.5], "r²SCAN+rVV10": [0.0, -0.1, -0.2], "optB88-vdW": [0.0, -0.2, -0.5], "RPBE": [-7.6, -6.9, -6.3], "range": [7.6, 6.8, 6.1], "range_without_RPBE": [0.1, 0.1, 0.3]}}}, "in_rev-vdW-DF2": {"apart": {"HN(CH3)2*": "N to 1 Si", "N(CH3)2*": "N to 2 Si", "H*": "H to 1 Mo and 1 Si"}, "along_the_path": {"before": {"eV_against_the_top_on_the_structures_mesh": -0.5, "parting_N5–H6_Å": 1.03, "bonded": "N to 1 Si"}, "top": {"eV_against_the_top_on_the_structures_mesh": 0.0, "parting_N5–H6_Å": 1.44, "bonded": "N to 1 Si; H to 1 Si"}, "after": {"eV_against_the_top_on_the_structures_mesh": -0.66, "parting_N5–H6_Å": 2.69, "bonded": "N to 1 Si; H to 1 Si"}}, "at_the_top": {"bonds_to_the_slab_Å": {"N5–Si(s)": [1.84], "H6–Si(s)": [1.7]}, "own_bonds_Å": {"C1–N5": 1.47, "N5–C7": 1.47}, "bader_charge_e": -0.59, "bader_charges_e": {"C1": 0.3, "N5": -1.28, "C7": 0.3}, "work_function_eV": {"clean": 5.07, "with_it": 4.22}, "largest_move_of_a_slab_atom_Å": 0.48, "wavenumbers_cm-1": "1111i 79 93 106 162 173 257 263 385 495 890 941 1026 1081 1097 1139 1213 1244 1383 1411 1421 1431 1436 1451 2911 2916 2976 2979 3007 3019", "structure_Å": "C1 0.00 0.00 2.49; H2 -0.56 0.46 3.32; H3 -0.70 -0.54 1.84; H4 0.73 -0.72 2.91; N5 0.68 1.05 1.72; H6 -0.38 1.93 1.29; C7 1.56 1.89 2.56; H8 2.36 1.28 3.01; H9 0.96 2.35 3.36; H10 2.01 2.68 1.94; Si(s) 1.25 0.67 0.01; Si(s) -1.12 2.76 0.00"}}, "notes": ["No barrier was sought between the gas and its adsorbed state."], "run_times": ["a search for a fragment's poses with the learned potential PET-MAD (70 atoms): 472 s on 16 vCPUs (AMD EPYC).", "a search for a step's saddles with the learned potential PET-MAD (70 atoms): 727 s on 16 vCPUs (Intel Xeon).", "rev-vdW-DF2 search for a saddle and its ends in our DFT code, with the learned potential PET-MAD choosing the steps, 2 runs (70 atoms): 413 to 707 s each on 16 vCPUs (AMD EPYC, Intel Xeon).", "rev-vdW-DF2 relaxation of a slab in our DFT code (60 atoms): 35 s on 16 vCPUs (Intel Xeon).", "rev-vdW-DF2 single point on a slab in our DFT code, with a search for lower electronic states, 3 runs (60 to 70 atoms): 17 to 209 s each on 16 vCPUs (AMD EPYC).", "r²SCAN+rVV10 single point on a slab in our DFT code, with a search for lower electronic states, 2 runs (60 to 70 atoms): 61 to 68 s each on 16 vCPUs (AMD EPYC).", "optB88-vdW single point on a slab in our DFT code, with a search for lower electronic states, 2 runs (60 to 70 atoms): 28 to 101 s each on 16 vCPUs (AMD EPYC, Intel Xeon).", "RPBE single point on a slab in our DFT code, with a search for lower electronic states, 2 runs (60 to 70 atoms): 21 to 34 s each on 16 vCPUs (AMD EPYC, Intel Xeon).", "searches for saddles and their ends with a learned potential, and not DFT (70 atoms): 15 s on one shared H100.", "rev-vdW-DF2 force constants of an adsorbate by finite differences in our DFT code, 2 runs (70 atoms): 267 to 381 s each on 16 vCPUs (AMD EPYC)."]}